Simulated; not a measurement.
{"formula": "NaAg2Br2Cl", "space_group": "Cmc2_1", "property": "Bader charges", "method": {"name": "r²SCAN+rVV10, with Bader's analysis of the density", "program": "our DFT code", "known_error": "In our tests on over 100 crystals, our DFT code's and VASP's mean charges of an element differed by 0.01 e in the median, and by about 0.3 e at most, in perchlorates, where our DFT code's match a calculation with all the electrons."}, "notes": ["A Bader charge is not an oxidation state: in a salt it's usually smaller, and in an alloy it also counts how the atoms share the space.", "Our own script averages the atoms' charges, and gives any maximum of the density on a bond between two like atoms of a non-metal or metalloid to those atoms.", "The remaining notes are on the crystal's structure and ground state.", "r²SCAN+rVV10 puts Cu's and Ag's filled d levels too high, so such a compound's gap is typically 1 to 2 eV too narrow, and can close."], "values": {"mean_charges_e": {"Na": 0.87, "Ag": 0.51, "Br": -0.58, "Cl": -0.73}, "mean_basin_volumes_Å3": {"Na": 10.3, "Ag": 24.7, "Br": 38.5, "Cl": 36.2}}, "structure": {"cell": {"a": 12.915, "b": 7.755, "c": 7.075}, "sites": [["Na", "4a", 0, 0.1629, 0], ["Ag", "8b", 0.1641, 0.3246, 0.4705], ["Br", "8b", 0.1681, 0.3475, 0.8517], ["Cl", "4a", 0, 0.1575, 0.3726]], "relaxed_in": "r²SCAN+rVV10", "starting_structure": "a calculated one from the Alexandria database"}, "ground_state": {"method": "r²SCAN+rVV10", "program": "our DFT code", "energy_above_hull_meV_per_atom": 116, "magnetic_order": "none"}, "notes_on_the_results": {"notes": ["The basins leave out 2% of the cell, where the density is under 0.001 electrons per bohr³."]}, "run_times": {"this_property": ["Our DFT code, r²SCAN+rVV10 single point with Bader charges (12 atoms, 120 k-points): 64 s on 4 vCPUs (Intel Xeon)."]}}